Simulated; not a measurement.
{"formula": "Zn4Se3S", "space_group": "R3m", "property": "point defect", "of": {"defect": "Se vacancy", "site": ["Se", "3a", 0, 0, 0.8081]}, "method": {"name": "DD-RSH-CAM supercell at one k-point, with the atoms held where r²SCAN left them after a search in PBEsol, and corrected for its size", "program": "VASP 6.6.1, with our DFT code for the band gap and the permittivities, and pydefect 0.10.1 for the correction", "known_error": "Seven anion vacancies' levels were 0.2 eV from measured ones on average."}, "notes": ["Only the nearest neighbours are listed, so longer bonds may be left out.", "The remaining notes are on the crystal's structure and ground state.", "The gap in r²SCAN is typically 20 to 30% too narrow, by our tests."], "caution": "Some of these results are doubtful; see the notes after them.", "values": {"host_band_gap_eV": 3.1, "stable_charges": [2, 0, -2], "further_charges_may_be_stable": true, "transition_levels": [{"charges": "+2/0", "above_valence_band_eV": 1.75, "below_conduction_band_eV": 1.34}, {"charges": "0/-2", "above_valence_band_eV": 2.92, "below_conduction_band_eV": 0.18}]}, "structure": {"cell": {"a": 3.957, "c": 38.791}, "sites": [["Zn", "3a", 0, 0, 0], ["Zn", "3a", 0, 0, 0.2482], ["Zn", "3a", 0, 0, 0.4966], ["Zn", "3a", 0, 0, 0.7448], ["Se", "3a", 0, 0, 0.3114], ["Se", "3a", 0, 0, 0.5598], ["Se", "3a", 0, 0, 0.8081], ["S", "3a", 0, 0, 0.0602]], "relaxed_in": "r²SCAN", "starting_structure": "a calculated one from the Alexandria database"}, "ground_state": {"method": "r²SCAN", "program": "our DFT code", "energy_above_hull_meV_per_atom": 9, "magnetic_order": "none"}, "notes_on_the_results": {"notes": ["Charges from +2 to −4 were calculated, in a supercell of 56 atoms whose images lie 10.5 Å apart. There, at one mean-value k-point, away from Γ, VASP relaxed 21 defect structures with PBEsol, and then, with r²SCAN, the best at each charge that the defect held. A relaxation stops, often at its first step in the second functional, once it is predicted to gain under 4 meV more in the first or 8 meV in the second, and that gain is counted. One that runs out of steps may have up to 50 meV left. The size correction (after Kumagai and Oba) uses a static permittivity of 9.2 to 9.3 by axis. Of three sites it is on the one that is lowest at a charge of +2, by 0.01 and 0.04 eV in PBEsol. Its other charges were started only there, and on another site its levels may differ.", "VASP then ran DD-RSH-CAM on five of the defect's structures and on the perfect cell, with the atoms held. Those are the states that were stable in r²SCAN or might become so, and the hybrid hasn't tested any other charge. The valence-band top is the perfect cell's highest level, moved by r²SCAN's step from its k-point to the true top, and the gap of 3.1 eV is DD-RSH-CAM's by our DFT code. DD-RSH-CAM's share of exact exchange falls from 100% at short range to 16% at long range, which is the inverse of the crystal's electronic permittivity, and is half way between at 0.4 Å.", "As the Fermi level rises through the gap, the defect's charge goes from +2 to 0, then −2. (+2/0) lies 1.75 eV above the valence-band top and 1.34 eV below the conduction-band bottom. It takes more than one electron at once (negative U), and there the charge +1 lies 0.39 eV higher. (0/−2) lies 2.92 eV above the valence-band top and 0.18 eV below the conduction-band bottom. It takes more than one electron at once, but there the charge −1 lies 0.03 eV higher, so near that a negative U isn't shown.", "Counting from the valence-band top, the study from r²SCAN's energies, in HSE06's gap of 2.5 eV, has (+2/0) at 1.25 eV; (0/−2) at 2.23 eV. That puts (+2/0) 1.22 eV and (0/−2) 0.25 eV below HSE06's conduction-band bottom.", "At a charge of +2, its 4 nearest Zn (at first 2.44 Å away) move about 0.55 Å outwards. At a charge of 0, its 4 nearest Zn (at first 2.44 Å away) move by up to 0.4 Å outwards and 0.6 Å inwards. At a charge of −2, one Zn atom nearby moves 1.0 Å towards the site, and then has 1 Zn at 2.42 Å and 2 Se at 2.60 Å, while 3 other Zn atoms move 0.6 to 0.8 Å.", "That near the conduction-band bottom, and at so high a charge, (0/−2) may not lie in the gap at all, given the error of the correction for the cell's size."]}, "run_times": {"this_property": ["Our DFT code, r²SCAN DFPT permittivity and Born charges with their ground state (8 atoms, 100 k-points, further k-points of its own for the field's response): 20 s on 16 vCPUs (AMD EPYC).", "Our DFT code, RPA@r²SCAN dielectric matrix at one q-point with its ground state (8 atoms, 4 k-points, 732 empty bands, 150 eV screening cutoff): 11 s on 16 vCPUs (AMD EPYC).", "Our DFT code, DD-RSH-CAM single point (8 atoms, 64 k-points): 44 s on 16 vCPUs (AMD EPYC).", "Our DFT code, r²SCAN single point (8 atoms, 64 k-points): 6 s on 4 vCPUs (Intel Xeon Platinum 8488C).", "Our DFT code, HSE06 single point (8 atoms, 64 k-points): 29 s on 16 vCPUs (AMD EPYC).", "Our DFT code, r²SCAN single point with band energies (8 atoms, 121 k-points, bands at 4 k-points): 11 s on 4 vCPUs (Intel Xeon Platinum 8488C).", "Our DFT code, r²SCAN DFPT Γ-point phonons, permittivity and Born charges with their ground state (8 atoms, 100 k-points, further k-points of its own for the field's response): 3.2 min on 4 vCPUs (AMD EPYC 7R32).", "pydefect, finite-size charge corrections, 31 runs: 2 to 4 s each on 4 vCPUs, summing to 72 s.", "Its runs, timed or not, include those on the perfect crystal, and the semilocal search for the defect's structures."]}}